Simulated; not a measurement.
{"formula": "BaSr2Mg", "space_group": "I4/mmm", "property": "electric field gradients and quadrupole couplings", "method": {"name": "r²SCAN", "program": "dft", "known_error": "In our tests on 74 crystals, 83 quadrupole couplings of various elements lay typically 10% from the measured ones, and within 25% four times in five, though small ones can be far off."}, "notes": ["The gradients are for atoms at rest. Vzz is the tensor's principal value of largest size. A coupling is the size of eQVzz/h, for the isotope's tabulated quadrupole moment Q (Stone, IAEA, INDC(NDS)-0833, 2021). A site's number counts its element's sites in the structure's order."], "caution": "Some of these results are doubtful; see the notes after them.", "structure": {"cell": {"a": 6.066, "c": 21.42}, "sites": [["Ba", "4e", 0, 0, 0.1502], ["Sr", "4c", 0, 0.5, 0], ["Sr", "4e", 0, 0, 0.3471], ["Mg", "4d", 0, 0.5, 0.25]], "relaxed_in": "r²SCAN", "starting_structure": "a calculated one from the Alexandria database"}, "values": {"sites": {"Ba": {"Vzz_1e21_V_per_m2": 0.12, "asymmetry": 0.0, "isotope": "137Ba", "quadrupole_coupling_size_MHz": 0.668, "highest_NQR_line_MHz": 0.334}, "Sr1": {"Vzz_1e21_V_per_m2": -0.68, "asymmetry": 0.04, "isotope": "87Sr", "quadrupole_coupling_size_MHz": 5.04, "highest_NQR_line_MHz": 0.84}, "Sr2": {"Vzz_1e21_V_per_m2": -0.74, "asymmetry": 0.0, "isotope": "87Sr", "quadrupole_coupling_size_MHz": 5.48, "highest_NQR_line_MHz": 0.914}, "Mg": {"Vzz_1e21_V_per_m2": 0.26, "asymmetry": 0.0, "Vzz_axis": "along c", "isotope": "25Mg", "quadrupole_coupling_size_MHz": 1.23, "highest_NQR_line_MHz": 0.369}}}, "ground_state": {"method": "r²SCAN", "program": "dft", "energy_above_hull_meV_per_atom": 26, "magnetic_order": "none"}, "notes_on_the_results": {"notes": ["At Ba, Sr1 and Sr2, a coarser mesh of k-points may change the gradient by up to a quarter, or by 0.04 × 10²¹ V/m² where it is small."]}, "run_times": {"this_property": ["r²SCAN single point with electric field gradients (8 atoms, 1,125 k-points): 12 s on 16 vCPUs (AMD EPYC).", "r²SCAN single point with electric field gradients (8 atoms, 512 k-points): 27 s on 4 vCPUs (AMD EPYC).", "Together these used 5.0 vCPU-minutes."]}}